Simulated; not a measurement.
{"formula": "SrAgP", "space_group": "P6_3/mmc", "property": "point defect", "of": {"defect": "La on Sr's site"}, "method": {"name": "DD-RSH-CAM supercell at one k-point, with the atoms held where r²SCAN left them after a search in PBEsol, and corrected for its size", "program": "VASP 6.6.1, with our DFT code for the band gap and the permittivities, and pydefect 0.10.1 for the correction", "known_error": "Seventeen donors' levels were 0.19 eV from measured ones on average, but the six deeper than 0.1 eV were 0.4 off and the worst 1.7."}, "notes": ["Charges from +1 to −3 were calculated, in a supercell of 48 atoms whose images lie 11.3 Å apart. There, at one mean-value k-point, away from Γ, VASP relaxed 20 defect structures with PBEsol, and then, with r²SCAN, the best at each charge that the defect held. A relaxation stops, often at its first step in the second functional, once it is predicted to gain under 4 meV more in the first or 8 meV in the second, and that gain is counted. One that runs out of steps may have up to 50 meV left. The size correction (after Kumagai and Oba) uses a static permittivity of 20 to 24 by axis.", "VASP then ran DD-RSH-CAM on four of the defect's structures and on the perfect cell, with the atoms held. Those are the states that were stable in r²SCAN or might become so, with any other spin that lay lowest in PBEsol but that neither of the two could hold, and the hybrid hasn't tested any other charge. The valence-band top is the perfect cell's highest level, moved by r²SCAN's step from its k-point to the true top, and the gap of 0.8 eV is DD-RSH-CAM's by our DFT code. DD-RSH-CAM's share of exact exchange falls from 100% at short range to 9% at long range, which is the inverse of the crystal's electronic permittivity, and is half way between at 0.4 Å.", "Only the nearest neighbours are listed, so longer bonds may be left out."], "caution": "Some of these results are doubtful; see the notes after them.", "structure": {"cell": {"a": 4.407, "c": 8.321}, "sites": [["Sr", "2a", 0, 0, 0], ["Ag", "2c", "1/3", "2/3", 0.25], ["P", "2d", "1/3", "2/3", 0.75]], "relaxed_in": "r²SCAN", "starting_structure": "a measured one from the Crystallography Open Database"}, "values": {"host_band_gap_eV": 0.85}, "ground_state": {"method": "r²SCAN", "program": "our DFT code", "energy_above_hull_meV_per_atom": 0, "magnetic_order": "none"}, "notes_on_the_results": {"notes": ["The study in r²SCAN has these doubts. At a charge of 0 the electron settles on La, whose empty 4f levels r²SCAN puts too low, so that charge's energy and levels aren't settled. The hybrid ran only on its structures, so a level beside a charge of 0 isn't settled here either.", "A carrier that is widely spread in r²SCAN isn't shown to be localised in the hybrid. In so small a cell its exchange with itself and the size correction then make its level too deep, so that isn't settled.", "As the Fermi level rises through the gap, the defect's charge seems to go from +1 to 0. (+1/0) isn't settled, and came out 0.78 eV above the valence-band top and 0.07 eV below the conduction-band bottom. No negative state was found to be stable in the gap (though the crossing (0/−1) lies only 0.04 eV inside the conduction band).", "Counting from the valence-band top, the study from r²SCAN's energies, in HSE06's gap of 0.9 eV, has (+1/0) at 0.80 eV. That puts (+1/0) 0.09 eV below HSE06's conduction-band bottom. Not all of that study's levels are settled.", "At a charge of +1, it has 6 P at 3.19 Å, 6 Ag at 3.28 Å and 8 Sr at 4.15 to 4.44 Å, where Sr had 6 Ag at 3.29 Å, 6 P at 3.29 Å and 8 Sr at 4.16 to 4.41 Å. At a charge of 0, with one unpaired electron and 36% of the atoms' spin on one La, it has 6 P at 3.23 to 3.25 Å, 6 Ag at 3.27 to 3.30 Å and 8 Sr at 4.17 to 4.41 Å, where Sr had 6 Ag at 3.29 Å, 6 P at 3.29 Å and 8 Sr at 4.16 to 4.41 Å.", "Where La has a partly filled d or f shell, its levels are less sure, since its structures and spins come from semilocal functionals, and a hybrid too can misplace such a shell. At a charge of −1 the extra electrons spread widely from each of the search's usual starting structures that settled in PBEsol, whose conduction band lies too low. So four distorted starting structures were relaxed again at a k-point where that band lies 0.13 eV higher. None gave a settled structure with those electrons localised in the gap. A DX centre isn't ruled out.", "The remaining notes are on the crystal's structure and ground state.", "At its size, the gap in r²SCAN is typically 20 to 40% too narrow, by our tests, and can be under half the real one."]}, "run_times": {"this_property": ["Our DFT code, r²SCAN DFPT permittivity and Born charges with their ground state (6 atoms, 405 k-points, further k-points of its own for the field's response): 79 s on 4 vCPUs (Intel Xeon Platinum 8488C).", "Our DFT code, RPA@r²SCAN dielectric matrix at one q-point with its ground state (6 atoms, 4 k-points, 1,256 empty bands, 150 eV screening cutoff): 8 s on 16 vCPUs (AMD EPYC).", "Our DFT code, DD-RSH-CAM single point (6 atoms, 144 k-points): 25 s on 16 vCPUs (AMD EPYC).", "Our DFT code, DD-RSH-CAM's screened stand-in single point with band energies (6 atoms, 144 k-points, bands at 1 k-point): 34 s on 16 vCPUs (AMD EPYC).", "Our DFT code, r²SCAN single point (6 atoms, 75 k-points): 5 s on 4 vCPUs (AMD EPYC).", "Our DFT code, HSE06 single point with band energies (6 atoms, 144 k-points, bands at 1 k-point): 20 s on 16 vCPUs (AMD EPYC).", "Our DFT code, r²SCAN single point with band energies (6 atoms, 196 k-points, bands at 4 k-points): 8 s on 4 vCPUs (AMD EPYC).", "Our DFT code, r²SCAN DFPT Γ-point phonons, permittivity and Born charges with their ground state (6 atoms, 405 k-points, further k-points of its own for the field's response): 49 s on 16 vCPUs (AMD EPYC).", "pydefect, finite-size charge corrections, 26 runs: 1 to 3 s each on 4 vCPUs (AMD EPYC), summing to 59 s.", "Its runs, timed or not, include those on the perfect crystal, and the semilocal search for the defect's structures."]}}